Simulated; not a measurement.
{"formula": "ZnPt2Se3", "space_group": "P-3m1", "property": "optical response and colour of a metal", "method": {"name": "r²SCAN", "program": "dft", "known_error": "In our tests on 21 metals, its reflectance near 633 nm missed the measured one by 4 percentage points in the median, but by 19 to 28 in copper, TiN and AuAl₂, and in an earlier test by 38 in VN."}, "notes": ["The spectrum is that of independent particles, without local fields or spin–orbit coupling. The free electrons' damping isn't calculated, but taken as 0.1 eV. The transitions between bands are smeared by 0.1 eV, and their lifetimes, which would smooth peaks and dips, are left out.", "A reflectance is a flat surface's at normal incidence, and the colour is that of its mirror reflection in daylight. They and ε are means over polarisations. The film is free-standing and has that mean ε, and the sunlight is AM1.5G. The sphere is far smaller than the wavelength, and a value for a range is a mean over photon energy.", "The lowest plasmon is taken as the first energy at which ε₁ rises through zero with an ε₂ under 2, or under 5 if that zero is sharp. The strongest peak of energy loss can lie far higher. Over 8 eV ε₁ often grazes zero, so the plasmon can be many eV wide, and another zero could have counted. Its energy hasn't been tested against measurement."], "values": {"unscreened_plasma_energy_of_free_electrons_eV": 1.67, "least_unscreened_plasma_energy_over_polarisations_eV": 1.24, "polarisation_of_plasmon_and_onset": "across c", "lowest_plasmon_eV": 20.28, "interband_onset_eV": null, "reflectance_percent": {"450 nm": 50, "550 nm": 47, "633 nm": 48, "650 nm": 48}, "permittivity_at_633_nm": {"ε1": 9.1, "ε2": 19}, "interband_ε2": {"0.5 eV": 46, "0.75 eV": 34, "1 eV": 27, "1.25 eV": 21, "1.5 eV": 14, "2 eV": 19, "3 eV": 16, "5 eV": 8.1}, "colour_CIELAB": {"L*": 75, "a*": 0, "b*": -2, "C*": 2}, "sunlight_absorbed_by_an_opaque_piece_percent": 50, "daylight_through_a_10_nm_film_percent": 23, "width_of_hyperbolic_range_eV": 0.0, "absorption_of_a_small_sphere_in_water_um2_per_um3": {"400 to 700 nm": 12, "700 to 1350 nm": 5.2}, "mean_interband_ε2_from_800_to_2500_nm": 27}, "structure": {"cell": {"a": 7.399, "c": 5.007}, "sites": [["Zn", "2d", "1/3", "2/3", 0.3243], ["Pt", "1a", 0, 0, 0], ["Pt", "3e", 0.5, 0, 0], ["Se", "6i", 0.1741, 0.8259, 0.7427]], "relaxed_in": "r²SCAN", "starting_structure": "a calculated one from the Alexandria database"}, "ground_state": {"method": "r²SCAN", "program": "dft", "energy_above_hull_meV_per_atom": 102, "magnetic_order": "none"}, "notes_on_the_results": {"notes": ["The free electrons' plasma energy is 1.67 eV (1.9 across c and 1.2 along c). The plasmon is given for light polarised across c, where the crystal conducts best. That polarisation's ε₁ first rises through zero at 0.18 eV, but with an ε₂ of 132 that is too damped to count as a plasmon. The lowest zero that is sharp, or has little loss, is the plasmon at 20.28 eV.", "Up to 8 eV, the mean ε₂ of the transitions between bands has a local peak of 22 at 2.5 eV. For light polarised across c, the ε₂ of the transitions between bands is already over 1 at 0.3 eV, the lowest energy that is looked at, so no onset is given. A clear window, in which it stays under 1 just above the plasmon, is looked for only where the plasmon lies under 5 eV.", "At 633 nm, depending on the polarisation, it reflects 47% across c and 50% along c, a contrast of 3 points.", "The absorption of a small sphere of it in water has no strong, clear peak between 0.5 and 5 eV, but rises to 57 μm² per μm³ by 5 eV. The sphere's plasmon needs ε₁ near −3.5 and a small ε₂.", "From 3.81 eV to 5.31 eV, ε₁ is negative for one polarisation and positive for another, and that is the widest of several such stretches. But to count as hyperbolic it has to be larger in size than ε₂ in both, and no such range is 0.05 eV wide. Within that stretch it comes nearest at 4.13 eV, where ε is −1.7 + 8.6i across c and 1.3 + 6.2i along c."]}, "run_times": {"this_property": ["r²SCAN single point with independent-particle optics (12 atoms, 252 k-points, 63-point k-mesh for the optics, 186 bands, k·p interpolation between the k-points): 2.7 min on 4 vCPUs (Intel Xeon)."]}}